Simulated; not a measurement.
{"formula": "Ti6Ni7Al16", "space_group": "Fm-3m", "property": "core-level shift in X-ray photoemission", "of": {"line": "Ni 2p", "reference": "NiAl, in space group 221"}, "method": {"name": "r²SCAN without spin–orbit coupling, with a core electron lifted to the Fermi level on one atom in a supercell of 29 atoms, and the valence electrons relaxed (ΔSCF). Our own script subtracts the reference crystal's result", "program": "VASP 6.6.1", "known_error": "In our tests on 43 lines of metals it missed the measured shifts by 0.3 eV on average, and Pd's and Pt's in intermetallics were about 0.6 too high."}, "notes": ["The sites of Ni are numbered as the structure lists them, and a value without a site is the mean over its atoms.", "A positive shift is a higher binding energy than the reference's. The initial-state part is from the level's depth in the ground state, and the screening part is positive where the hole is screened less well than in the reference. Satellites, vibrations and surfaces are left out.", "The level's depth is from the crystal's own cell, and the screening part from two runs of the supercell with the same settings, with the hole and without. There the hole's atom is a species of its own, and the others may have softer PAW files.", "The reference was calculated at its measured structure."], "values": {"binding_energy_from_the_fermi_level_eV": 853.26, "binding_energy_shift_eV": 0.46, "initial_state_part_eV": 0.41, "screening_part_eV": 0.05, "binding_energy_from_the_fermi_level_by_site_eV": {"Ni1": 853.57, "Ni2": 853.2}, "binding_energy_shift_by_site_eV": {"Ni1": 0.77, "Ni2": 0.4}, "initial_state_part_by_site_eV": {"Ni1": 0.6, "Ni2": 0.37}, "screening_part_by_site_eV": {"Ni1": 0.16, "Ni2": 0.03}, "counted_from": "the Fermi level", "reference_counted_from": "the Fermi level"}, "structure": {"cell": {"a": 11.734}, "sites": [["Ti", "24e", 0.3173, 0, 0], ["Ni", "4a", 0, 0, 0], ["Ni", "24d", 0, 0.25, 0.25], ["Al", "32f", 0.119, 0.119, 0.119], ["Al", "32f", 0.3372, 0.3372, 0.3372]], "relaxed_in": "r²SCAN", "starting_structure": "a calculated one from the Materials Project"}, "ground_state": {"method": "r²SCAN", "program": "our DFT code", "energy_above_hull_meV_per_atom": 0, "magnetic_order": "none"}, "run_times": {"this_property": ["VASP, r²SCAN ground state with its core levels, 2 runs: 33 s (2 atoms, 8,788 k-points) and 8.3 min (29 atoms, 6×6×6 k-mesh) on 16 vCPUs.", "VASP, r²SCAN ΔSCF core-level binding energy from a ground state and a core-hole run, 3 runs (4×4×4 k-mesh): from 3.7 min (32 atoms) to 7.9 min (29 atoms) on 16 vCPUs (AMD EPYC), summing to 15 min.", "Together these used 6.5 vCPU-hours.", "Its runs, timed or not, include those on its reference."]}}